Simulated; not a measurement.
{"formula": "SrIrSn", "space_group": "C2/m", "property": "orbital make-up of the electronic states", "method": {"name": "r²SCAN, with Löwdin's projections of the states", "program": "our DFT code", "known_error": "In our tests on 61 crystals, our DFT code and VASP agreed within 0.05 eV on a centre and 1 point on a share nine times in ten, but another choice of orbitals often changes a share by 10 to 60% of itself, and typically moves a centre by 0.1 eV, or by 0.3 for an early metal's d and 0.7 for a metal's p."}, "notes": ["Our DFT code projects the states on free atoms' orbitals, made orthogonal by Löwdin's method, and our own script averages over energy, so counts and shares are approximate.", "A shell's centre is the mean energy of the middle 80% of its filled states, over all its element's atoms, and its marks are the means around their 10% and 90% points. Its count includes its share of the bonds, so a formally empty shell has one too.", "Energies are from the Fermi level, and states are counted down to −12 eV, or −17 for Sn 5s and Sn 5p. A shell may have gaps between its marks, so its centre is a mean and needn't be a level. Weight in a distant band can pull a mark far out, and the centre too.", "Densities of states are of both spins, and are converged to about 5%, except beside narrow peaks and in dips. Those at the Fermi level are averaged over about 0.1 eV, so beside a steep edge they take in its tail.", "The rest of the states lies in shells that aren't named, such as most elements' outer s, or in no orbital, as between the atoms. Most metals' empty p shells aren't projected on, so their neighbours' counts and shares take in part of that weight.", "The empty d shell of Sr is projected on for the shares, and not for the counts.", "The d shell of Sr is wide enough to take in part of the neighbours' states, so its weight at the Fermi level can be too high.", "These states are calculated without spin–orbit coupling, which would split Ir 5d and Sn 5p."], "values": {"filled_shells": {"Ir 5d": {"electrons_per_atom": 8.3, "centre_eV": -2.37, "lower_mark_eV": -4.2, "upper_mark_eV": -0.8}, "Sn 5s": {"electrons_per_atom": 1.6, "centre_eV": -7.51, "lower_mark_eV": -9.0, "upper_mark_eV": -2.9}, "Sn 5p": {"electrons_per_atom": 3.1, "centre_eV": -2.66, "lower_mark_eV": -4.9, "upper_mark_eV": -0.7}}, "states_at_the_fermi_level_per_eV_per_atom": 0.36, "mean_states_per_eV_per_atom_in_ranges_from_the_fermi_level": {"−1.5 to 0 eV": 0.71, "−0.3 to 0 eV": 0.37, "0 to 0.3 eV": 0.46, "0 to 1.5 eV": 0.44}, "shares_at_the_fermi_level_percent": {"Ir 5d": 50, "Sn 5p": 27, "Sr 4d": 14, "Sn 5s": 2, "the rest": 7}, "states_at_the_fermi_level_per_eV_per_atom_of_its_element": {"Sr 4d": 0.15, "Ir 5d": 0.53, "Sn 5s": 0.017, "Sn 5p": 0.29}}, "structure": {"cell": {"a": 12.333, "b": 4.546, "c": 5.759, "beta": 100.92}, "sites": [["Sr", "4i", 0.1222, 0, 0.3323], ["Ir", "4i", 0.2059, 0, 0.8889], ["Sn", "4i", 0.405, 0, 0.174]], "relaxed_in": "r²SCAN", "starting_structure": "a calculated one from the Alexandria database"}, "ground_state": {"method": "r²SCAN", "program": "our DFT code", "energy_above_hull_meV_per_atom": 40, "magnetic_order": "none"}, "notes_on_the_results": {"notes": ["Within 1.5 eV of the Fermi level the density of states, per eV and atom and averaged over about 0.1 eV, is highest (1.15) at the lower end of that range. Within 1.5 eV of the Fermi level it is lowest (0.35) at −0.05 eV."]}, "run_times": {"this_property": ["Our DFT code, r²SCAN single point with density of states, 2 runs (6 atoms, 448 k-points, 3,072-point k-mesh for the density of states): 38 to 43 s each on 16 vCPUs (AMD EPYC).", "Of these, the runs added for the analysis of the shells (methods run: r²SCAN) used 11 vCPU-minutes.", "Of these, the runs added for the analysis of the Fermi level (methods run: r²SCAN) used 10 vCPU-minutes.", "A calculation may also rest on runs that weren't added for it."]}}